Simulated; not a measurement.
{"formula": "AmZr2F12", "space_group": "C2/m", "property": "relaxed structure and formation energy", "method": {"name": "r²SCAN", "program": "dft", "known_error": "On compounds of Pa to Cm in our tests, with or without rVV10, it missed over 50 measured formation enthalpies by 0.07 to 0.08 eV per atom and 147 volumes by 2.2% on average."}, "notes": ["DFT took every step of the relaxation. No distortion of lower symmetry was looked for, except any that an order of spins or orbitals brings, so the crystal may be unstable against one.", "The values with spin–orbit coupling rest on a further run, with no atom moved and the spins started along c. All the others leave it out. With Pa to Cm we haven't tested the coupling's effect on the formation energy against measurement, and it can differ much between functionals and between programs.", "The hull is built from a list of measured and predicted phases of these elements, in the same method. Most of those were relaxed by a learned potential and then loosely by DFT, which in a few left the potential's cell as it was.", "In our tests the cohesive energies of 22 transition metals missed by 0.4 eV per atom on average, and a compound carries its elements' errors in proportion.", "In our tests the cohesive energies of Th to Cm missed by up to 1 eV per atom.", "The density takes Am's mass number as 243.", "A label such as Zr1 counts that element's sites, in the structure's order.", "Our list of phases has no other structure of this formula, so none was compared.", "Nearly all the compounds of Am from which the hull is built are copies of like elements' compounds, so a missing competing phase is likelier than usual.", "A partly filled 5f shell has several states in r²SCAN, and a calculation can end in one that is up to 0.1 eV per atom above the lowest, with another gap and another ranking of the magnetic orders. In our tests against measurement, r²SCAN bound trivalent americium too weakly, by about 0.8 eV for each Am atom, and tetravalent by 0.4. So it can make americium divalent where it really isn't.", "The moments on americium are the spins alone, without the orbital moment, which opposes the spin and is usually as large or larger. The real moments on americium, and their order, may be quite different, or they may vanish.", "Americium has no stable isotope, so this crystal is radioactive.", "With spin–orbit coupling a gap in r²SCAN is usually too narrow, so it needn't be nearer the real one than the gap without.", "r²SCAN can choose the wrong magnetic order, or give one to a crystal that really has none."], "caution": "Some of these results are doubtful; see the notes after them.", "values": {"formation_energy_eV_per_atom": -3.855, "energy_above_hull_meV_per_atom": 12, "cohesive_energy_eV_per_atom": 5.47, "band_gap_eV": 0.68, "gap_is_direct": false, "least_direct_gap_eV": 0.7, "density_g_per_cm3": 5.52, "volume_Å3_per_atom": 13.11, "magnetic_order": "ferromagnetic", "kind_of_order_is_decided_in_this_method": false, "net_moment_μB_per_formula_unit": 5.0, "formation_energy_with_spin_orbit_eV_per_atom": -3.886, "band_gap_with_spin_orbit_eV": 0.58, "dimensions_of_bonding": 3, "is_polar": false, "nearest_neighbours_Å": {"Zr–F": 2.02, "Am–F": 2.24}, "neighbours": {"Am": "9 F at 2.24 to 2.32 Å", "Zr1": "7 F at 2.02 to 2.10 Å", "Zr2": "8 F at 2.05 to 2.22 Å", "F1": "2 Am at 2.28 Å (180° apart)", "F2, F4 and F5": "2 Zr at 2.06 to 2.22 Å (156 to 180° apart)", "F3": "2 Zr at 2.13 Å (112° apart)", "F6, F7, F8 and F9": "1 Zr at 2.02 to 2.09 Å and 1 Am at 2.24 to 2.32 Å"}, "shortest_distances_of_other_pairs_Å": {"Zr–Zr": 3.54}, "lowest_mixture_of_other_formulas": [{"formula": "ZrF4", "space_group": "P2_1/c", "share_of_atoms": 0.667, "formation_energy_eV_per_atom": -4.045, "structure_is_from": "the Materials Project"}, {"formula": "AmF4", "space_group": "C2/c", "share_of_atoms": 0.333, "formation_energy_eV_per_atom": -3.508, "structure_is_by_analogy": true}], "energy_above_that_mixture_meV_per_atom": 12}, "structure": {"cell": {"a": 12.479, "b": 10.28, "c": 7.844, "beta": 128.6}, "sites": [["Am", "4g", 0, 0.2222, 0], ["Zr", "4i", 0.1893, 0, 0.5674], ["Zr", "4i", 0.3511, 0, 0.2229], ["F", "2a", 0, 0, 0], ["F", "2c", 0, 0, 0.5], ["F", "4h", 0, 0.3844, 0.5], ["F", "4i", 0.2252, 0, 0.862], ["F", "4i", 0.2908, 0, 0.4323], ["F", "8j", 0.0614, 0.3706, 0.8654], ["F", "8j", 0.0752, 0.1397, 0.326], ["F", "8j", 0.1844, 0.3451, 0.2797], ["F", "8j", 0.2095, 0.1455, 0.1092]], "relaxed_in": "r²SCAN", "before_relaxation": {"source": "a guess, made by putting other elements into another crystal's structure, with its cell estimated from like compounds, by learned potentials and a fit to DFT's volumes", "space_group": "C2/m", "cell": {"a": 12.45, "b": 10.358, "c": 7.81, "beta": 128.14}, "sites": [["Am", "4g", 0, 0.221, 0], ["Zr", "4i", 0.1901, 0, 0.569], ["Zr", "4i", 0.3502, 0, 0.2222], ["F", "2a", 0, 0, 0], ["F", "2c", 0, 0, 0.5], ["F", "4h", 0, 0.3865, 0.5], ["F", "4i", 0.2217, 0, 0.8613], ["F", "4i", 0.2923, 0, 0.4332], ["F", "8j", 0.0676, 0.3678, 0.8687], ["F", "8j", 0.0802, 0.142, 0.3332], ["F", "8j", 0.1797, 0.3496, 0.275], ["F", "8j", 0.2081, 0.1461, 0.1105]]}}, "notes_on_the_results": {"notes": ["Through its 9 F, Am shares corners with 1 Am and 8 Zr. Through its 7 F, Zr1 shares corners with 4 Am and 3 Zr. Through its 8 F, Zr2 shares an edge with 1 Zr, and corners with 4 Am and 2 Zr.", "The formation energy is relative to distorted double hcp Am (antiferromagnetic in r²SCAN, unlike the real metal), ω-Zr (lower in r²SCAN than its usual form) and F₂ molecules.", "The relaxed crystal is itself among the listed phases, one built by analogy with a form of ThZr₂F₁₂.", "The magnetic order is undecided, since the lowest states are too close to rank with confidence.", "A distortion to a lower symmetry shifts atoms by up to 0.07 Å, which is averaged out in the structure that is given. Before that averaging, Am has 9 F at 2.22 to 2.36 Å.", "The band gap is indirect, from the zone-boundary point k = (0, 1, 0) to the zone-boundary point k = (0, 0, 0.5). Both edges of the gap belong to the majority spin. The least direct gap within one spin lies at the zone-boundary point k = (0, 0, 0.5). r²SCAN puts the filled 5f levels of americium too high and the empty ones too low, so the real gap may be much wider than r²SCAN's, as it was by 1.5 to 2 eV in our tests of three dioxides. Here k is in the reciprocal axes of the conventional cell.", "Spin–orbit coupling changes the gap by at most a third, and on average narrows the direct gaps by under a third of the least one, so the bands are taken not to be inverted by it."]}, "run_times": {"relaxation_and_ground_state": ["r²SCAN single point, 23 runs (spin-polarised): from 21 s (30 atoms, 32 k-points, light settings) to 21 min (60 atoms, 64 k-points) on 16 vCPUs, summing to 74 min.", "r²SCAN relaxation, 2 runs (spin-polarised): 2.5 min (30 atoms, 45 k-points, 7 steps) and 45 min (60 atoms, 32 k-points, 10 steps) on 16 vCPUs (Intel Xeon).", "r²SCAN single point with band energies, 3 runs (30 atoms, spin-polarised): from 82 s (36 k-points, bands at 16 k-points) to 7.1 min (120 k-points, bands at 231 k-points) on 16 vCPUs (Intel Xeon), summing to 13 min.", "r²SCAN+SOC single point with band energies, 2 runs (30 atoms, 36 k-points): 11 min (bands at 16 k-points) and 43 min (with a search for the band edges over many further k-points) on 16 vCPUs (Intel Xeon).", "Together these used 50 vCPU-hours."]}}